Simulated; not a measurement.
{"formula": "Ru3Sn7", "space_group": "Im-3m", "property": "Mössbauer parameters", "of": {"nucleus": "119Sn"}, "method": {"name": "r²SCAN", "program": "dft", "known_error": "In our tests its isomer shifts missed 27 measured ones by 0.12 mm/s on average, and its splittings were typically a quarter off, and too large for tin(II)."}, "notes": ["The parameters are for atoms at rest. The splitting has the sign of eQVzz, for the excited nucleus's tabulated quadrupole moment Q of −132 mb (Stone, IAEA, INDC(NDS)-0833, 2021). A site's number counts its element's sites in the structure's order.", "The isomer shift is against CaSnO₃ or SnO₂, from the density at the nucleus by a straight line that is fitted to measured shifts. How well it ranks similar crystals hasn't been tested.", "Spin–orbit coupling is left out, which can move the gradients at and beside Sn. In our tests it moved some heavy elements' by next to nothing, and Bi's in Bi₂Se₃ by over half."], "values": {"sites": {"Sn1": {"isomer_shift_mm_per_s": 2.13, "quadrupole_splitting_mm_per_s": 1.93, "Vzz_1e21_V_per_m2": -23.3, "asymmetry": 0, "Vzz_axis": "along ⟨100⟩"}, "Sn2": {"isomer_shift_mm_per_s": 1.89, "quadrupole_splitting_mm_per_s": -0.84, "Vzz_1e21_V_per_m2": 10.2, "asymmetry": 0, "Vzz_axis": "along ⟨111⟩ (towards a neighbouring Sn)"}}, "mean_isomer_shift_mm_per_s": 1.99}, "structure": {"cell": {"a": 9.397}, "sites": [["Ru", "12e", 0.345, 0, 0], ["Sn", "12d", 0.25, 0, 0.5], ["Sn", "16f", 0.1606, 0.1606, 0.1606]], "relaxed_in": "r²SCAN", "starting_structure": "a measured one from the Crystallography Open Database"}, "ground_state": {"method": "r²SCAN", "program": "dft", "energy_above_hull_meV_per_atom": 0, "magnetic_order": "none"}, "notes_on_the_results": {"notes": ["By Löwdin's projections, Sn1's valence shell holds 1.48 s and 2.38 p electrons, of which the p orbital along the axis of Vzz holds 0.95 electrons, and the two across it 0.72 each on average; Sn2's valence shell holds 1.36 s and 2.54 p electrons, of which the p orbital along the axis of Vzz holds 0.79 electrons, and the two across it 0.88 each on average. These counts move charge from anions to cations, so they compare only between sites with like neighbours, and to about 0.03 electron. They can explain a change of tens of percent in a gradient, but no smaller one. In a few test crystals an s electron was worth about +3.6 mm/s of shift, and a p electron −0.4."]}, "run_times": {"this_property": ["r²SCAN single point with electric field gradients (20 atoms, 8×8×8 k-mesh): 9 s on 16 vCPUs (AMD EPYC).", "r²SCAN single point with electric field gradients (20 atoms, 6×6×6 k-mesh): 30 s on 4 vCPUs (Intel Xeon).", "r²SCAN single point (20 atoms, 6×6×6 k-mesh): 62 s on 4 vCPUs (Intel Xeon).", "Together these used 8.5 vCPU-minutes."]}}